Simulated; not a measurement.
{"formula": "CaAl2SiO6", "space_group": "Cc", "property": "refractive index and optical absorption", "method": {"name": "r²SCAN by independent particles, moved to HSE06's gap, without excitons, local fields, phonons or spin–orbit coupling", "program": "dft", "known_error": "In our tests on 54 crystals with direct gaps over 1.2 eV, it missed the refractive index measured below the gap by 3% on average, while Abbe numbers were about a quarter too high, and absorption near the edge was often only half the measured."}, "notes": ["The onsets share the error of HSE06's gap. In our tests on 19 crystals other than halides to which it gave over 6 eV, HSE06 missed the measured gap, mostly an edge of absorption, by 0.65 eV on average, and was usually too narrow.", "The remaining notes are on the crystal's structure and ground state.", "The gap in r²SCAN is typically 20 to 30% too narrow, by our tests."], "caution": "The crystal's structure or ground state is in some doubt; see the notes after the results.", "values": {"refractive_index_at_long_wavelengths": 1.69, "electronic_permittivity": 2.87, "refractive_index_at_589_nm": 1.71, "refractive_index_at_589_nm_by_polarisation": {"at 26° from a": 1.7, "along b": 1.71, "at 42° from c": 1.72}, "birefringence_at_long_wavelengths": 0.024, "birefringence_at_589_nm": 0.026, "abbe_number": 72, "onset_of_direct_absorption_at_1_per_μm_eV": 6.86, "onset_above_band_gap_eV": 0.22, "onset_of_direct_absorption_at_10_per_μm_eV": 7.77, "direct_absorption_at_589_nm_per_μm": 0, "efficiency_of_an_ideal_solar_cell_0.5_μm_thick_by_direct_absorption_percent": 0.0}, "measured": ["Measured on CaAl2SiO6 (clinopyroxene, C2/c): refractive index 1.735 (at 589 nm, greatest principal value).", "Measured on CaAl2SiO6 (clinopyroxene, C2/c): refractive index 1.71 (at 589 nm, least principal value)."], "structure": {"cell": {"a": 9.631, "b": 8.632, "c": 5.268, "beta": 105.91}, "sites": [["Ca", "4a", 0, 0.1865, 0], ["Al", "4a", 0.0081, 0.4107, 0.5208], ["Al", "4a", 0.2971, 0.402, 0.9696], ["Si", "4a", 0.2223, 0.0963, 0.5419], ["O", "4a", 0.1065, 0.4266, 0.8833], ["O", "4a", 0.1402, 0.2575, 0.4626], ["O", "4a", 0.1625, 0.0111, 0.7714], ["O", "4a", 0.3736, 0.4742, 0.733], ["O", "4a", 0.3719, 0.2226, 0.0802], ["O", "4a", 0.3973, 0.0897, 0.634]], "relaxed_in": "r²SCAN", "starting_structure": "a calculated one from the Materials Project"}, "ground_state": {"method": "r²SCAN", "program": "dft", "energy_above_hull_meV_per_atom": 56, "magnetic_order": "none"}, "notes_on_the_results": {"notes": ["Every transition is moved up by 1.03 eV, which makes the least direct gap 6.74 eV, as in HSE06. The band gap in HSE06 is 6.65 eV, and without phonons nothing is absorbed between the two.", "The transition across r²SCAN's least direct gap, at Γ, is allowed: its Kane energy 2|p|²/m is 1.43 eV, as a mean over polarisations. That is summed over the 2 transitions within about 0.03 eV of the lowest.", "Some polarisation reaches 1 per μm at 6.79 eV, and at 7.00 eV all of them do, a spread of 0.21 eV. The first polarisation lies along b and the last at 44° from a, 90° apart.", "Up to 14 eV, the mean ε₂, smoothed, has a peak of 3.6 at 10.9 eV.", "The remaining notes are on the crystal's structure and ground state.", "Another structure of this formula, one from the Materials Project in space group C2, lies 36 meV per atom below the crystal."]}, "run_times": {"this_property": ["HSE06 single point with band energies (20 atoms, 30 k-points, bands at 1 k-point): 47 s on 16 vCPUs (Intel Xeon).", "r²SCAN single point with independent-particle optics, 2 runs (20 atoms, 90 k-points): 20 s (1 k-point for the optics, 47 empty bands) and 3.4 min (64 empty bands) on 4 vCPUs (AMD EPYC).", "Together these used 27 vCPU-minutes."]}}